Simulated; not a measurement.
{"formula": "CsTlFe2I8", "space_group": "P-3", "property": "orbital make-up of the electronic states", "method": {"name": "r²SCAN+U+rVV10 (U = 2.5 eV on Fe), with Löwdin's projections of the states", "program": "our DFT code", "known_error": "In our tests on eleven compounds of Cr to Ni, VASP's U, which acts on other orbitals than our DFT code's, gave the d states 1 to 9 points more of the valence edge, in one made the lowest empty state another band's, and moved the d states' centre up by up to 0.4 eV and the anion's p down by up to 0.6 in the five where those were compared, while another choice of orbitals often changes a share by 10 to 60% of itself."}, "notes": ["Our DFT code projects the states on free atoms' orbitals, made orthogonal by Löwdin's method, and our own script averages over energy, so counts and shares are approximate.", "A shell's centre is the mean energy of the middle 80% of its filled states, over all its element's atoms, and its marks are the means around their 10% and 90% points. Its count includes its share of the bonds, so a formally empty shell has one too.", "Energies are from the valence-band top, and states are counted down to −12 eV, or −17 for Cs 5p, Tl 6s, Tl 6p and I 5p. A shell may have gaps between its marks, so its centre is a mean and needn't be a level. Weight in a distant band can pull a mark far out, and the centre too.", "The U lowers the filled states of the shell that it acts on and raises the empty ones, so these figures depend on its size.", "The shares of the highest filled and the lowest empty state are means over any states that are degenerate with them. Those within 0.3 eV can differ, since a flatter band nearby can outweigh that state.", "The rest of the states lies in shells that aren't named, such as most elements' outer s, or in no orbital, as between the atoms. Most metals' empty p shells aren't projected on, so their neighbours' counts and shares take in part of that weight.", "The empty d shell of Cs isn't projected on, so the other atoms' shares take in part of that weight.", "These states are calculated without spin–orbit coupling, which would split Cs 5p, I 5p and Tl 6p.", "The remaining notes are on the crystal's structure and ground state.", "In our tests on five chlorides and bromides, the gap in r²SCAN with a U was up to 1.5 eV too narrow.", "With spin–orbit coupling a gap in r²SCAN+U+rVV10 is usually too narrow, so it needn't be nearer the real one than the gap without.", "r²SCAN+U+rVV10 can choose the wrong magnetic order, or give one to a crystal that really has none."], "caution": "The crystal's structure or ground state is in some doubt; see the notes after the results.", "structure": {"cell": {"a": 7.395, "c": 11.052}, "sites": [["Cs", "1a", 0, 0, 0], ["Tl", "1b", 0, 0, 0.5], ["Fe", "2d", "1/3", "2/3", 0.2338], ["I", "2d", "1/3", "2/3", 0.0028], ["I", "6g", -0.0074, 0.3499, 0.3048]], "relaxed_in": "r²SCAN+U+rVV10 (U = 2.5 eV on Fe)", "starting_structure": "a calculated one from the Alexandria database"}, "values": {"filled_shells": {"Cs 5p": {"electrons_per_atom": 6.0, "centre_eV": -7.72, "lower_mark_eV": -7.7, "upper_mark_eV": -7.7}, "Tl 6s": {"electrons_per_atom": 1.9, "centre_eV": -3.86, "lower_mark_eV": -5.0, "upper_mark_eV": -0.1}, "Tl 6p": {"electrons_per_atom": 1.0, "centre_eV": null, "lower_mark_eV": null, "upper_mark_eV": -0.9}, "Fe 3d": {"electrons_per_atom": 6.1, "centre_eV": -5.55, "lower_mark_eV": -6.3, "upper_mark_eV": -1.5}, "I 5p": {"electrons_per_atom": 5.4, "centre_eV": -1.56, "lower_mark_eV": -3.2, "upper_mark_eV": -0.5}}, "shares_within_0.3_eV_of_the_valence_band_top_percent": {"I 5p": 77, "Tl 6s": 16, "Fe 3d": 5, "the rest": 2}, "shares_within_0.3_eV_of_the_conduction_band_bottom_percent": {"Fe 3d": 66, "I 5p": 29, "Tl 6p": 1, "the rest": 3}, "shares_of_the_highest_filled_state_percent": {"I 5p": 76, "Tl 6s": 17, "Fe 3d": 5, "the rest": 2}, "shares_of_the_lowest_empty_state_percent": {"Fe 3d": 69, "I 5p": 24, "Tl 6p": 3, "the rest": 4}}, "ground_state": {"method": "r²SCAN+U+rVV10", "program": "our DFT code", "energy_above_hull_meV_per_atom": 58, "magnetic_order": "antiferromagnetic"}, "notes_on_the_results": {"notes": ["Part of Tl 6p lies far down, among the s bands, which pull its lower mark down to −12.0 eV, and can pull its centre too, which comes out at −3.87 eV, so neither is given as a value.", "The highest energy at which Cs 5p holds most of the states is −7.70 eV, and the next band begins 1.40 eV above that.", "The remaining notes are on the crystal's structure and ground state.", "In its magnetic order, a distortion shifts atoms by up to 0.02 Å, which is averaged out in the structure that is given.", "The ground state's band edges weren't searched for again with spin–orbit coupling, so its gap with that may be too wide."]}, "run_times": {"this_property": ["Our DFT code, r²SCAN+U+rVV10 single point with density of states (24 atoms, 36 k-points, 200-point k-mesh for the density of states, spin-polarised): 7.9 min on 16 vCPUs (Intel Xeon)."]}}